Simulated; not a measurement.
{"formula": "RbYBe2F8", "space_group": "C2/m", "property": "spin–orbit splittings at the band edges", "method": {"name": "r²SCAN with spin–orbit coupling", "program": "dft", "known_error": "In our tests on 11 semiconductors with no atom heavier than tellurium, r²SCAN's split-off energies were typically 5% under the measured ones (in Carrier and Wei, arXiv:cond-mat/0403409), while its gaps are usually too narrow, and its spin splittings have had only one test against measurement (Sakano et al., arXiv:1205.3005)."}, "notes": ["The bands, and so the gap, were made self-consistent with spin–orbit coupling, with no atom moved.", "The crystal has an inversion, which with time reversal keeps every level twofold, so no band's spins are split.", "The remaining notes are on the crystal's structure and ground state.", "The gap of a halide in r²SCAN is typically 25 to 35% too narrow, by our tests."], "values": {"r²SCAN_gap_without_the_coupling_eV": 7.51, "r²SCAN_gap_with_the_coupling_eV": 7.5, "valence_top_at": "Γ", "conduction_bottom_at": "Γ", "valence_spin_splitting_meV": 0, "valence_spin_splitting_coefficient_α_eV_Å": 0, "conduction_spin_splitting_meV": 0, "conduction_spin_splitting_coefficient_α_eV_Å": 0}, "structure": {"cell": {"a": 8.463, "b": 5.472, "c": 8.404, "beta": 94.06}, "sites": [["Rb", "2a", 0, 0, 0], ["Y", "2c", 0, 0, 0.5], ["Be", "4i", 0.3761, 0, 0.7172], ["F", "4i", 0.2518, 0, 0.5673], ["F", "4i", 0.308, 0, 0.8744], ["F", "8j", 0.0197, 0.2671, 0.3097]], "relaxed_in": "r²SCAN", "starting_structure": "a calculated one from the Alexandria database"}, "ground_state": {"method": "r²SCAN", "program": "dft", "energy_above_hull_meV_per_atom": 68, "magnetic_order": "none"}, "notes_on_the_results": {"notes": ["Without the coupling, neither edge is a threefold level that lies clear of the other bands, so no split-off energy is given."]}, "run_times": {"this_property": ["r²SCAN+SOC single point with band energies (12 atoms, 50 k-points, with a search for the band edges over many further k-points): 8 s on 16 vCPUs (Intel Xeon)."]}}